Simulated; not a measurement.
{"formula": "Sc3Ag4Al4", "space_group": "Immm", "property": "relaxed structure and formation energy", "method": {"name": "r²SCAN", "program": "dft", "known_error": "On alloys and other crystals with few anions or none in our tests, it missed measured formation enthalpies by 0.05 eV per atom and volumes by 1.5% on average. Its competing phases and elements may have used any of our builds. Put on one zero, their energies agreed within 0.13 meV per atom in nine of ten, but about one magnetic run in fifty ended in another state."}, "notes": ["A learned potential took the relaxation's first steps, and DFT finished it. No distortion of lower symmetry was looked for, except any that an order of spins or orbitals brings, so the crystal may be unstable against one.", "The hull is built from a list of measured and predicted phases of these elements, in the same method. Most of those were relaxed by a learned potential and then loosely by DFT, which in a few left the potential's cell as it was.", "In our tests the cohesive energies of 22 transition metals missed by 0.4 eV per atom on average, and a compound carries its elements' errors in proportion.", "The states at the Fermi level are averaged over about 0.1 eV.", "A label such as Sc1 counts that element's sites, in the structure's order.", "The formation energy is relative to hcp Sc (ferromagnetic in r²SCAN, unlike the real metal; the moments lower that metal by about 40 meV per Sc atom), fcc Ag and fcc Al.", "Our list of phases has no other structure of this formula, so none was compared."], "structure": {"cell": {"a": 3.201, "b": 4.528, "c": 27.87}, "sites": [["Sc", "2a", 0, 0, 0], ["Sc", "4j", 0.5, 0, 0.3595], ["Ag", "4i", 0, 0, 0.2658], ["Ag", "4j", 0.5, 0, 0.0923], ["Al", "4i", 0, 0, 0.4533], ["Al", "4j", 0.5, 0, 0.1849]], "relaxed_in": "r²SCAN", "before_relaxation": {"source": "a calculated one from the Alexandria database", "space_group": "Immm", "cell": {"a": 3.208, "b": 4.56, "c": 28.077}, "sites": [["Sc", "2a", 0, 0, 0], ["Sc", "4j", 0.5, 0, 0.3604], ["Ag", "4i", 0, 0, 0.2665], ["Ag", "4j", 0.5, 0, 0.0921], ["Al", "4i", 0, 0, 0.4536], ["Al", "4j", 0.5, 0, 0.1846]]}}, "values": {"formation_energy_eV_per_atom": -0.346, "energy_above_hull_meV_per_atom": 36, "cohesive_energy_eV_per_atom": 3.79, "band_gap_eV": 0.0, "states_at_fermi_level_per_eV_per_atom": 0.51, "unenhanced_sommerfeld_coefficient_mJ_per_K2_per_mol_of_atoms": 1.21, "density_g_per_cm3": 5.54, "volume_Å3_per_atom": 18.36, "magnetic_order": "none", "dimensions_of_bonding": 3, "is_polar": false, "nearest_neighbours_Å": {"Ag–Al": 2.58, "Sc–Ag": 3.03, "Sc–Al": 3.04}, "neighbours": {"Sc1": "4 Ag at 3.03 Å, 8 Al at 3.06 Å and 2 Sc at 3.20 Å", "Sc2": "6 Al (4 at 3.04 and 2 at 3.07 Å), 6 Ag (2 at 3.06 and 4 at 3.08 Å) and 2 Sc at 3.20 Å", "Ag1": "4 Al (2 at 2.65 and 2 at 2.77 Å), 6 Ag (4 at 2.91 and 2 at 3.20 Å) and 2 Sc at 3.06 Å [anticuboctahedron]", "Ag2": "3 Al (1 at 2.58 and 2 at 2.60 Å), 6 Sc (2 at 3.03 and 4 at 3.08 Å) and 2 Ag at 3.20 Å", "Al1": "2 Ag at 2.60 Å, 3 Al (1 at 2.60 and 2 at 3.20 Å) and 6 Sc (4 at 3.06 and 2 at 3.07 Å)", "Al2": "5 Ag (1 at 2.58, 2 at 2.65 and 2 at 2.77 Å), 4 Sc at 3.04 Å and 2 Al at 3.20 Å"}, "lowest_mixture_of_other_formulas": [{"formula": "ScAg2Al", "space_group": "Fm-3m", "share_of_atoms": 0.727, "formation_energy_eV_per_atom": -0.327, "structure_is_from": "the Materials Project"}, {"formula": "ScAl2", "space_group": "Fd-3m", "share_of_atoms": 0.273, "formation_energy_eV_per_atom": -0.53, "structure_is_from": "the Materials Project"}], "energy_above_that_mixture_meV_per_atom": 36}, "notes_on_the_results": {"notes": ["The relaxed crystal is itself among the listed phases, one from Alexandria.", "No lower state came from starting with parallel or opposed spins."]}, "run_times": {"relaxation_and_ground_state": ["The learned potential PET-MAD, first guess at the structure, which DFT may not use (11 atoms): 15 s on 4 vCPUs (AMD EPYC).", "r²SCAN single point, 11 runs: from 6 s (11 atoms, 192 k-points, light settings) to 2.1 min (22 atoms, 96 k-points, spin-polarised, light settings) on 4 vCPUs, summing to 6.3 min.", "r²SCAN single point, 2 runs (22 atoms, spin-polarised, light settings): 3 s (162 k-points) and 4 s (150 k-points) on one H100 GPU.", "r²SCAN single point (22 atoms, 120 k-points, spin-polarised, light settings): 41 s on 16 vCPUs (AMD EPYC).", "r²SCAN relaxation (11 atoms, 192 k-points, 5 steps): 49 s on 4 vCPUs (Intel Xeon Platinum 8259CL).", "r²SCAN relaxation (11 atoms, 480 k-points, 4 steps): 11 s on 16 vCPUs (AMD EPYC).", "r²SCAN single point with band energies (11 atoms, 240 k-points, bands at 206 k-points): 3 s on one H100 GPU.", "Together these used 44 vCPU-minutes and 10 s of an H100."]}}